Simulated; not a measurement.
{"formula": "Sc4Pd2CuGa", "space_group": "R-3m", "property": "surface energy and work function", "of": {"face": "(1 0 -1 1)", "terminations": ["Sc, with Cu at 0.48 Å beneath it as cut", "Pd, with Sc at 0.50 Å and Ga at 1.00 Å beneath it as cut"]}, "method": {"name": "r²SCAN on a slab", "program": "dft", "known_error": "In our r²SCAN tests, work functions were 0.2 eV too low on average and up to 0.7 (37 faces of 16 crystals), and five elements' mean surface energies within 21% of measurement; compounds' are untested."}, "notes": ["The surface stress is rough: in our test on one face of a metal, it went from 0.8 to 1.9 N/m with the mesh and the thickness.", "The cut breaks 16.6 Sc–Pd (2.81 to 2.89 Å), 13.9 Sc–Sc (3.24 to 3.38 Å), 8.3 Pd–Cu (3.33 Å), 8.3 Sc–Cu (2.84 Å), 8.3 Sc–Ga (2.88 Å) and 5.5 Pd–Ga (3.26 Å) bonds per nm², for the two new faces together.", "The slab's two sides differ, so its energy and stress are their means, and any pair of numbers is in the order of the terminations.", "The slab is bare and stoichiometric. A learned potential (PET-OMat) chose its cut and starting positions, from which r²SCAN relaxed it, with its middle held. A reconstruction may have been missed, and no other thickness was tried."], "structure": {"cell": {"a": 4.659, "c": 22.881}, "sites": [["Sc", "6c", 0, 0, 0.122], ["Sc", "6c", 0, 0, 0.3726], ["Pd", "6c", 0, 0, 0.2473], ["Cu", "3a", 0, 0, 0], ["Ga", "3b", 0, 0, 0.5]], "relaxed_in": "r²SCAN", "starting_structure": "a calculated one from the Alexandria database", "slab": {"atoms": 24, "thickness_A": 11.9, "surface_cell": {"a": 4.66, "b": 8.09, "gamma": 106.7}}}, "values": {"mean_surface_energy_J_per_m2": 1.6, "work_function_eV": [3.32, 3.6], "mean_tensile_surface_stress_averaged_over_directions_N_per_m": 1.0, "outer_atoms_move_out_from_slab_middle_A": [{"Sc": -0.14}, {"Pd": -0.39}]}, "ground_state": {"method": "r²SCAN", "program": "dft", "energy_above_hull_meV_per_atom": 15, "magnetic_order": "none"}, "notes_on_the_results": {"notes": ["Another cut of this face gives 1.59 J/m²."]}, "run_times": {"this_property": ["The learned potential PET-OMat, first guess at the structure, which DFT may not use (8 atoms): 12 s on 4 vCPUs (Intel Xeon).", "The learned potential PET-OMat, screening and relaxations of candidate slabs, 3 runs (at most 112 atoms): from 31 s (1 face) to 3.3 min (15 faces) on 16 vCPUs (AMD EPYC), summing to 4.5 min.", "r²SCAN relaxation in a fixed cell, 5 runs (cell with vacuum): from 45 s (16 atoms, 64 k-points, 5 steps) to 2.7 min (48 atoms, 20 k-points, 5 steps) on 16 vCPUs (Intel Xeon), summing to 8.2 min.", "r²SCAN single point, 8 runs: from 19 s (16 atoms, 144 k-points, cell with vacuum) to 2.5 min (24 atoms, 84 k-points, cell with vacuum) on 16 vCPUs (Intel Xeon), summing to 11 min.", "r²SCAN single point, 2 runs (8 atoms): 82 s (1,296 k-points) and 84 s (1,372 k-points) on 4 vCPUs (Intel Xeon).", "Together these used 6.5 vCPU-hours.", "These runs were for 5 cuts of its faces together."]}}